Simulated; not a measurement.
{"formula": "BiAlTeO6", "space_group": "P-31c", "property": "elastic stiffness", "method": {"name": "r²SCAN, from the stresses under strains of about 1% with the atoms relaxed, at 0 K", "program": "dft", "known_error": "In our tests of r²SCAN on semiconductors and insulators without moments, the bulk modulus was typically 6% from the measured one (167 crystals), and the shear modulus 4%, mostly too high (57)."}, "notes": ["The constants are the independent ones, in Voigt's notation, with x along a and y in the plane of a and b.", "The first three moduli are a polycrystal's, as Hill's means of Reuss's and Voigt's bounds, and they give the sound speeds and the Debye temperature. The hydrostatic bulk modulus is a single crystal's, in the limit of zero pressure. The minimum conductivity is Cahill's estimate of what vibrations alone would carry in the same solid fully disordered, at high temperature, and isn't the crystal's.", "An elastically stable crystal can still have unstable vibrations.", "The values leave out spin–orbit coupling.", "The remaining notes are on the crystal's structure and ground state.", "With spin–orbit coupling a gap in r²SCAN is usually too narrow, so it needn't be nearer the real one than the gap without."], "values": {"bulk_modulus_GPa": 155, "shear_modulus_GPa": 77.6, "young_modulus_GPa": 200, "poisson_ratio": 0.29, "elastically_stable": true, "elastic_constants_GPa": {"C11": 301, "C12": 122, "C13": 97.7, "C33": 200, "C44": 79.8, "C15": 28.9}, "density_g_per_cm3": 6.81, "hydrostatic_bulk_modulus_GPa": 152, "bulk_modulus_bounds_GPa": [152, 159], "shear_modulus_bounds_GPa": [73.2, 82.1], "universal_anisotropy_index": 0.66, "bulk_over_shear_modulus": 2.0, "young_moduli_along_x_y_z_GPa": [213, 213, 155], "linear_compressibilities_along_x_y_z_per_TPa": [1.56, 1.56, 3.48], "longitudinal_sound_speed_km_per_s": 6.17, "transverse_sound_speed_km_per_s": 3.38, "mean_sound_speed_km_per_s": 3.76, "debye_temperature_K": 484, "minimum_lattice_thermal_conductivity_W_per_m_K": 1.3}, "structure": {"cell": {"a": 5.078, "c": 10.037}, "sites": [["Bi", "2b", 0, 0, 0], ["Al", "2c", "1/3", "2/3", 0.25], ["Te", "2d", "2/3", "1/3", 0.25], ["O", "12i", 0.0024, 0.3749, 0.1447]], "relaxed_in": "r²SCAN", "starting_structure": "a calculated one from the Alexandria database"}, "ground_state": {"method": "r²SCAN", "program": "dft", "energy_above_hull_meV_per_atom": 0, "magnetic_order": "none"}, "notes_on_the_results": {"notes": ["The remaining notes are on the crystal's structure and ground state.", "Without spin–orbit coupling, a wide gap in r²SCAN of an oxide of Bi is typically within about 10% of the measured edge of absorption."]}, "run_times": {"this_property": ["r²SCAN relaxation in a fixed cell for the elastic constants, 5 runs (18 atoms, 108 k-points): from 6 s (1 step) to 16 s (5 steps) on 16 vCPUs (AMD EPYC), summing to 62 s."]}}